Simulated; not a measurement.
{"formula": "Rb2KTaSe4", "space_group": "I-42m", "property": "spin–orbit splittings at the band edges", "method": {"name": "r²SCAN with spin–orbit coupling", "program": "dft", "known_error": "In our tests on 11 semiconductors with no atom heavier than tellurium, r²SCAN's split-off energies were typically 5% under the measured ones (in Carrier and Wei, arXiv:cond-mat/0403409), while its gaps are usually too narrow, and its spin splittings have had only one test against measurement (Sakano et al., arXiv:1205.3005)."}, "notes": ["The bands, and so the gap, were made self-consistent with spin–orbit coupling, with no atom moved.", "Coordinates of k are in the reciprocal axes of the conventional cell.", "The remaining notes are on the crystal's structure and ground state.", "The gap in r²SCAN+rVV10 is typically 20 to 30% too narrow, by our tests."], "values": {"r²SCAN_gap_without_the_coupling_eV": 2.37, "r²SCAN_gap_with_the_coupling_eV": 2.3, "valence_top_at": "zone-boundary point k = (1, 0, 0)", "conduction_bottom_at": "zone-boundary point k = (1, 0, 0)", "valence_split_off_energy_eV": 0.19, "valence_spin_splitting_meV": 0, "valence_spin_splitting_coefficient_α_eV_Å": "under 0.05", "conduction_spin_splitting_meV": 0, "conduction_spin_splitting_coefficient_α_eV_Å": 0.08}, "structure": {"cell": {"a": 8.242, "c": 7.935}, "sites": [["Rb", "4c", 0, 0.5, 0], ["K", "2a", 0, 0, 0], ["Ta", "2b", 0, 0, 0.5], ["Se", "8i", 0.1682, 0.1682, 0.3234]], "relaxed_in": "r²SCAN+rVV10", "starting_structure": "a calculated one from the Open Quantum Materials Database"}, "ground_state": {"method": "r²SCAN+rVV10", "program": "dft", "energy_above_hull_meV_per_atom": 37, "magnetic_order": "none"}, "notes_on_the_results": {"notes": ["Without the coupling, the valence edge at the zone-boundary point k = (1, 0, 0) has three levels within 59 meV. With it, the second pair of levels there lies 34 meV lower than the first, and the third 214 meV lower. That fits one threefold level which the crystal field has split, with a split-off energy of 190 meV, though the levels' orbitals weren't examined.", "Without the coupling, the conduction edge isn't a threefold level that lies clear of the other bands, so it gets no split-off energy.", "Spins at the valence edge: the band's two branches lie within 1 meV of each other. Near the zone-boundary point k = (1, 0, 0) they have no splitting that is linear in k, or one with a coefficient under 0.05 eV Å. The fit gives about 0.038, which is too small to be resolved here.", "Spins at the conduction edge: the band's two branches lie within 1 meV of each other. Near the zone-boundary point k = (1, 0, 0) they part by 2αk, with a linear coefficient α of 0.08 eV Å across [0 0 1] and next to nothing along it. The spins turn the opposite way to k as k goes round the point, in Dresselhaus's pattern. Their component along any one axis makes up at most 50% of their squared length, with each direction of k weighted by its splitting squared. Rashba's pattern makes up 0% of the spins' squared length, with the same weights."]}, "run_times": {"this_property": ["r²SCAN single point, 2 runs (8 atoms): 5 s (32 k-points) and 24 s (192 k-points) on 4 vCPUs.", "r²SCAN single point with band energies, 2 runs (8 atoms, 32 k-points): 12 s (bands at 3 k-points) and 22 s (bands at 37 k-points) on 4 vCPUs (Intel Xeon).", "r²SCAN+SOC single point with band energies (8 atoms, 32 k-points, with a search for the band edges over many further k-points): 47 s on 16 vCPUs (Intel Xeon).", "Together these used 17 vCPU-minutes."]}}